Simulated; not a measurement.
{"formula": "SrLaRh", "space_group": "R-3m", "property": "plasma frequency and Fermi velocity", "method": {"name": "r²SCAN+rVV10", "program": "The DFT code and BoltzTraP2 26.3.1", "known_error": "In our tests on 28 metals, its plasma frequencies missed the measured ones by 13% in the median and were mostly too high, most of all in the magnets Fe and FeSn, at 1.7 and 2.6 times the measured."}, "notes": ["BoltzTraP2 interpolated the bands from 765 irreducible k-points. The sums over the Fermi surface are at 300 K, without spin–orbit coupling. The plasma frequency is Drude's, unscreened. All electrons are taken to have one mean free path λ, which isn't calculated. Correlations that make electrons heavier are left out."], "structure": {"cell": {"a": 4.175, "c": 41.202}, "sites": [["Sr", "6c", 0, 0, 0.2119], ["La", "6c", 0, 0, 0.3767], ["Rh", "6c", 0, 0, 0.0757]], "relaxed_in": "r²SCAN+rVV10", "starting_structure": "a calculated one from the Alexandria database"}, "values": {"plasma_frequency_eV": 2.46, "rms_fermi_velocity_1e5_m_per_s": 4.22, "resistivity_times_mean_free_path_1e-16_ohm_m2": 36.4, "lowest_plasma_frequency_eV": 2.4, "highest_plasma_frequency_eV": 2.57, "resistivity_times_mean_free_path_along_best_axis_1e-16_ohm_m2": 33.8, "resistivity_times_mean_free_path_along_worst_axis_1e-16_ohm_m2": 37.9}, "ground_state": {"method": "r²SCAN+rVV10", "program": "dft", "energy_above_hull_meV_per_atom": 127, "magnetic_order": "none"}, "notes_on_the_results": {"notes": ["The plasma frequency is 2.40 eV in the ab plane and 2.57 along c, with a root mean square of 2.46. On their own k-mesh, these sums have 0.45 states per eV and atom at the Fermi level.", "The resistivity times λ is 37.9 × 10⁻¹⁶ Ω m² in the ab plane and 33.8 along c, with a harmonic mean of 36.4."]}, "run_times": {"this_property": ["r²SCAN+rVV10 single point with band energies (6 atoms, 256 k-points, bands at 49 k-points): 16 s on 4 vCPUs (Intel Xeon).", "r²SCAN+rVV10 single point with band energies, 6 runs (6 atoms, 256 k-points): from 14 s (bands at 111 k-points) to 33 s (bands at 320 k-points) on 16 vCPUs (Intel Xeon), summing to 2.4 min.", "BoltzTraP2, band interpolation and Boltzmann transport, 4 runs (6 atoms, 4 bands): from 2 s (49 irreducible k-points) to 5 s (765 irreducible k-points) on 4 vCPUs (Intel Xeon), summing to 13 s.", "Together these used 40 vCPU-minutes."]}}